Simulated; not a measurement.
{"formula": "Ca2MnO3(PO4)", "space_group": "Cm", "property": "orbital make-up of the electronic states", "method": {"name": "r²SCAN+U (U = 1.7 eV on Mn), with Löwdin's projections of the states", "program": "our DFT code", "known_error": "In our tests on eleven compounds of Cr to Ni, VASP's U, which acts on other orbitals than our DFT code's, gave the d states 1 to 9 points more of the valence edge, in one made the lowest empty state another band's, and moved the d states' centre up by up to 0.4 eV and the anion's p down by up to 0.6 in the five where those were compared, while another choice of orbitals often changes a share by 10 to 60% of itself."}, "notes": ["Our DFT code projects the states on free atoms' orbitals, made orthogonal by Löwdin's method, and our own script averages over energy, so counts and shares are approximate.", "A shell's centre is the mean energy of the middle 80% of its filled states, over all its element's atoms, and its marks are the means around their 10% and 90% points. Its count includes its share of the bonds, so a formally empty shell has one too.", "What a shell has below the lowest energy that is counted, as in the 2s bands of N, O and F, is left out, so its count can be short.", "Energies are from the valence-band top, and states are counted down to −12 eV. A shell may have gaps between its marks, so its centre is a mean and needn't be a level. Weight in a distant band can pull a mark far out, and the centre too.", "The U lowers the filled states of the shell that it acts on and raises the empty ones, so these figures depend on its size.", "The shares of the highest filled and the lowest empty state are means over any states that are degenerate with them. Those within 0.3 eV can differ, since a flatter band nearby can outweigh that state.", "The rest of the states lies in shells that aren't named, such as most elements' outer s, or in no orbital, as between the atoms. Most metals' empty p shells aren't projected on, so their neighbours' counts and shares take in part of that weight.", "The empty d shell of Ca is projected on for the shares, and not for the counts.", "The d shell of Ca is wide enough to take in part of the neighbours' states, so its weight in the filled states can be too high.", "The remaining notes are on the crystal's structure and ground state.", "In our tests on oxides, the gap in r²SCAN with a U missed measured ones by 0.5 eV on average, and was about as often too wide as too narrow.", "r²SCAN+U can choose the wrong magnetic order, or give one to a crystal that really has none."], "caution": "The crystal's structure or ground state is in some doubt; see the notes after the results.", "values": {"filled_shells": {"Mn 3d": {"electrons_per_atom": 4.8, "centre_eV": -4.27, "lower_mark_eV": -5.7, "upper_mark_eV": -0.8}, "P 3p": {"electrons_per_atom": 1.0, "centre_eV": -5.15, "lower_mark_eV": -6.5, "upper_mark_eV": -2.7}, "O 2p": {"electrons_per_atom": 5.0, "centre_eV": -2.81, "lower_mark_eV": -5.7, "upper_mark_eV": -0.8}}, "shares_within_0.3_eV_of_the_valence_band_top_percent": {"O 2p": 67, "Mn 3d": 28, "Ca 3d": 2, "the rest": 2}, "shares_within_0.3_eV_of_the_conduction_band_bottom_percent": {"Mn 3d": 57, "O 2p": 32, "Ca 3d": 2, "the rest": 8}, "shares_of_the_highest_filled_state_percent": {"O 2p": 69, "Mn 3d": 28, "Ca 3d": 2, "the rest": 2}, "shares_of_the_lowest_empty_state_percent": {"Mn 3d": 58, "O 2p": 29, "Ca 3d": 3, "P 3p": 1, "the rest": 9}}, "structure": {"cell": {"a": 6.995, "b": 9.161, "c": 4.756, "beta": 100.64}, "sites": [["Ca", "4b", 0, 0.1949, 0], ["Mn", "2a", 0.287, 0, 0.5837], ["P", "2a", 0.7269, 0, 0.4155], ["O", "2a", 0.1526, 0, 0.2586], ["O", "2a", 0.534, 0, 0.5433], ["O", "2a", 0.8879, 0, 0.6814], ["O", "4b", 0.2318, 0.3622, 0.2339], ["O", "4b", 0.2647, 0.1526, 0.7644]], "relaxed_in": "r²SCAN+U (U = 1.7 eV on Mn)", "starting_structure": "a calculated one from the Open Quantum Materials Database"}, "ground_state": {"method": "r²SCAN+U", "program": "our DFT code", "energy_above_hull_meV_per_atom": 141, "magnetic_order": "antiferromagnetic"}, "notes_on_the_results": {"notes": ["The remaining notes are on the crystal's structure and ground state.", "The electrons with a U may settle in several states, and this is the lowest that a search found in this cell."]}, "run_times": {"this_property": ["Our DFT code, r²SCAN+U single point with density of states, 2 runs (22 atoms, 4×4×4 k-mesh, 9×9×9 k-mesh for the density of states, spin-polarised): 1.7 to 1.8 min each on 16 vCPUs (AMD EPYC).", "Of these, the runs added for the analysis of the shells (methods run: r²SCAN+U) used 27 vCPU-minutes.", "Of these, the runs added for the analysis of the band edges (methods run: r²SCAN+U) used 29 vCPU-minutes.", "A calculation may also rest on runs that weren't added for it."]}}